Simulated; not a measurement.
{"formula": "CuMg5O6", "space_group": "C2/m", "property": "magnetic ground state among collinear orders", "method": {"name": "r²SCAN", "program": "dft", "known_error": "On insulators without a U in our tests, it told rightly whether a magnet has a net moment or is an antiferromagnet in 124 of 135, missed measured ordered moments by 0.4 μB on average, and gave an order to 9 of 22 that really have none. Its competing phases and elements may have used one too. Put on one zero, their energies agreed within 0.13 meV per atom in nine of ten, but about one magnetic run in fifty ended in another state."}, "notes": ["The moments are spins alone, and a site's is that within a sphere whose radius is about 0.4 of its atom's shortest bond.", "A label such as O2 counts that element's sites, in the structure's order."], "caution": "Some of these results are doubtful; see the notes after them.", "values": {"magnetic_order": "antiferromagnetic", "kind_of_order_is_decided_in_this_method": true, "net_moment_μB_per_formula_unit": 0.0, "site_moments_μB": {"Cu": [0.67, -0.67], "O2": [0.07, -0.07]}, "list_of_orders": [{"order": "the ground state's order (spins opposed in none of the Cu–Cu pairs at 5.12 Å and half at 5.25 Å)", "energy_meV_per_magnetic_atom": -4.8}, {"order": "spins opposed in half of the Cu–Cu pairs at 5.12 Å and half at 5.25 Å", "energy_meV_per_magnetic_atom": -4.7}, {"order": "spins opposed in all of the Cu–Cu pairs at 5.12 Å and half at 5.25 Å", "energy_meV_per_magnetic_atom": -3.9}, {"order": "spins opposed in half of the Cu–Cu pairs at 5.12 Å and all at 5.25 Å", "energy_meV_per_magnetic_atom": -0.2}, {"order": "parallel spins", "energy_meV_per_magnetic_atom": 0}]}, "structure": {"cell": {"a": 5.244, "b": 8.795, "c": 5.247, "beta": 112.06}, "sites": [["Cu", "2a", 0, 0, 0], ["Mg", "2d", 0, 0.5, 0.5], ["Mg", "4g", 0, 0.3356, 0], ["Mg", "4h", 0, 0.1631, 0.5], ["O", "4i", 0.266, 0, 0.7349], ["O", "8j", 0.2433, 0.1667, 0.2465]], "relaxed_in": "r²SCAN", "starting_structure": "a calculated one from the Alexandria database"}, "ground_state": {"method": "r²SCAN", "program": "dft", "energy_above_hull_meV_per_atom": 42}, "notes_on_the_results": {"notes": ["By their coarse meshes of k-points, the list's energies can be several meV off.", "Spins are parallel out to 5.12 Å, and opposed in half of the Cu–Cu pairs at 5.25 Å and in all at 5.86 Å. The spins form alternating (001) layers, 4.9 Å apart.", "This is the lowest state found from seven collinear starts. The list's distances and energies, per Cu, are from rougher runs with fewer k-points, on the structure relaxed from parallel spins. With the full k-points, and relaxed only where that promised a gain, this state lies 4.8 meV per Cu below parallel spins. Relaxing this order promised next to no gain, so its structure is the one to which the parallel start relaxed. The list leaves out further states, from +0.2 up.", "Without a U, the gap in r²SCAN of a compound with moments on an open d shell can be several times too narrow."]}}